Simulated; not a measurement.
{"formula": "SrAgSbTe3", "space_group": "P2_1/m", "property": "orbital make-up of the electronic states", "method": {"name": "r²SCAN+rVV10, with Löwdin's projections of the states", "program": "our DFT code", "known_error": "In our tests on 61 crystals, our DFT code and VASP agreed within 0.05 eV on a centre and 1 point on a share nine times in ten, but another choice of orbitals often changes a share by 10 to 60% of itself, and typically moves a centre by 0.1 eV, or by 0.3 for an early metal's d and 0.7 for a metal's p."}, "notes": ["Our DFT code projects the states on free atoms' orbitals, made orthogonal by Löwdin's method, and our own script averages over energy, so counts and shares are approximate.", "A shell's centre is the mean energy of the middle 80% of its filled states, over all its element's atoms, and its marks are the means around their 10% and 90% points. Its count includes its share of the bonds, so a formally empty shell has one too.", "Energies are from the valence-band top, and states are counted down to −12 eV, or −17 for Sb 5s, Sb 5p, Te 5s and Te 5p. A shell may have gaps between its marks, so its centre is a mean and needn't be a level. Weight in a distant band can pull a mark far out, and the centre too.", "The shares of the highest filled and the lowest empty state are means over any states that are degenerate with them. Those within 0.3 eV can differ, since a flatter band nearby can outweigh that state.", "The rest of the states lies in shells that aren't named, such as most elements' outer s, or in no orbital, as between the atoms. Most metals' empty p shells aren't projected on, so their neighbours' counts and shares take in part of that weight.", "The empty d shell of Sr is projected on for the shares, and not for the counts.", "The d shell of Sr is wide enough to take in part of the neighbours' states, so its weight in the filled states can be too high.", "These states are calculated without spin–orbit coupling, which would split Sb 5p and Te 5p.", "The remaining notes are on the crystal's structure and ground state.", "r²SCAN+rVV10 puts Cu's and Ag's filled d levels too high, so such a compound's gap is typically 0.6 to 1.1 eV too narrow, and can close.", "With spin–orbit coupling a gap in r²SCAN+rVV10 is usually too narrow, so it needn't be nearer the real one than the gap without."], "structure": {"cell": {"a": 8.946, "b": 4.425, "c": 9.771, "beta": 102.9}, "sites": [["Ag", "2e", 0.0739, 0.25, 0.0805], ["Sr", "2e", 0.1842, 0.25, 0.7567], ["Sb", "2e", 0.6702, 0.25, 0.6494], ["Te", "2e", 0.1037, 0.25, 0.383], ["Te", "2e", 0.5672, 0.25, 0.337], ["Te", "2e", 0.7433, 0.25, 0.9798]], "relaxed_in": "r²SCAN+rVV10", "starting_structure": "a calculated one from the Alexandria database"}, "values": {"filled_shells": {"Ag 4d": {"electrons_per_atom": 9.9, "centre_eV": -4.19, "lower_mark_eV": -4.9, "upper_mark_eV": -2.6}, "Sb 5s": {"electrons_per_atom": 2.0, "centre_eV": -8.76, "lower_mark_eV": -12.3, "upper_mark_eV": -1.3}, "Sb 5p": {"electrons_per_atom": 2.6, "centre_eV": null, "lower_mark_eV": null, "upper_mark_eV": -2.2}, "Te 5s": {"electrons_per_atom": 1.9, "centre_eV": -10.97, "lower_mark_eV": -12.1, "upper_mark_eV": -7.6}, "Te 5p": {"electrons_per_atom": 4.7, "centre_eV": -2.38, "lower_mark_eV": -4.8, "upper_mark_eV": -0.7}}, "shares_within_0.3_eV_of_the_valence_band_top_percent": {"Te 5p": 76, "Ag 4d": 12, "Sr 4d": 7, "Sb 5s": 2, "Sb 5p": 1, "the rest": 2}, "shares_within_0.3_eV_of_the_conduction_band_bottom_percent": {"Sb 5p": 55, "Te 5p": 23, "Te 5s": 10, "Sr 4d": 4, "the rest": 7}, "shares_of_the_highest_filled_state_percent": {"Te 5p": 78, "Ag 4d": 14, "Sr 4d": 7, "the rest": 1}, "shares_of_the_lowest_empty_state_percent": {"Sb 5p": 60, "Te 5p": 16, "Te 5s": 13, "Sr 4d": 1, "the rest": 9}}, "ground_state": {"method": "r²SCAN+rVV10", "program": "our DFT code", "energy_above_hull_meV_per_atom": 42, "magnetic_order": "none"}, "notes_on_the_results": {"notes": ["Part of Sb 5p lies far down, among the s bands, which pull its lower mark down to −9.5 eV, and can pull its centre too, which comes out at −4.17 eV, so neither is given as a value."]}, "run_times": {"this_property": ["Our DFT code, r²SCAN+rVV10 single point with density of states, 2 runs (12 atoms, 84 k-points, 546-point k-mesh for the density of states): 40 to 43 s each on 16 vCPUs (AMD EPYC).", "Of these, the runs added for the analysis of the shells (methods run: r²SCAN+rVV10) used 11 vCPU-minutes.", "Of these, the runs added for the analysis of the band edges (methods run: r²SCAN+rVV10) used 11 vCPU-minutes.", "A calculation may also rest on runs that weren't added for it."]}}